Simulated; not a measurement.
{"formula": "Ni2MnTi3(PO4)6", "space_group": "R3", "property": "magnetic ground state among collinear orders", "method": {"name": "r²SCAN+U (U = 2.4 eV on Ni, 1.7 eV on Mn and 1.4 eV on Ti)", "program": "dft", "known_error": "On oxides and halides with a U in our tests, it told rightly whether a magnet has a net moment or is an antiferromagnet in 158 of 184, missed measured ordered moments by 0.3 μB on average, and gave an order to 10 of 11 that really have none. Its competing phases and elements may have used any of our builds. Put on one zero, their energies agreed within 0.13 meV per atom in nine of ten, but about one magnetic run in fifty ended in another state."}, "notes": ["The moments are spins alone, and a site's is that within a sphere whose radius is about 0.4 of its atom's shortest bond.", "A label such as Ni1 counts that element's sites, in the structure's order.", "In our tests on oxides, the gap in r²SCAN with a U missed measured ones by 0.5 eV on average, and was about as often too wide as too narrow."], "caution": "Some of these results are doubtful; see the notes after them.", "structure": {"cell": {"a": 8.594, "c": 20.383}, "sites": [["Ni", "3a", 0, 0, 0.0004], ["Ni", "3a", 0, 0, 0.4994], ["Mn", "3a", 0, 0, 0.1422], ["Ti", "3a", 0, 0, 0.3519], ["Ti", "3a", 0, 0, 0.6438], ["Ti", "3a", 0, 0, 0.8553], ["P", "9b", 0.0334, 0.365, 0.9129], ["P", "9b", 0.0413, 0.672, 0.4145], ["O", "9b", 0.0047, 0.1909, 0.306], ["O", "9b", 0.0011, 0.8092, 0.8098], ["O", "9b", 0.0171, 0.1787, 0.9246], ["O", "9b", 0.0173, 0.8381, 0.4234], ["O", "9b", 0.1193, 0.4499, 0.8498], ["O", "9b", 0.1622, 0.6932, 0.7336], ["O", "9b", 0.1679, 0.7038, 0.3566], ["O", "9b", 0.1618, 0.4946, 0.244]], "relaxed_in": "r²SCAN+U (U = 2.4 eV on Ni, 1.7 eV on Mn and 1.4 eV on Ti)", "starting_structure": "a calculated one from the Materials Project"}, "values": {"magnetic_order": "antiferromagnetic", "kind_of_order_is_decided_in_this_method": true, "net_moment_μB_per_formula_unit": 0.0, "site_moments_μB": {"Ni1": [1.76, -1.76], "Ni2": [1.77, -1.77], "Mn": [4.12, -4.12], "O6": [0.03, -0.03]}, "list_of_orders": [{"order": "the ground state's order (spins opposed in none of the Mn–Ni1 pairs at 2.89 Å, all of the Mn–Ni2 pairs at 4.99 Å, all of the Ni1–Ni2 pairs at 6.00 Å and none at 6.02 Å)", "energy_meV_per_magnetic_atom": -3.7}, {"order": "spins opposed in none of the Mn–Ni1 pairs at 2.89 Å, none of the Mn–Ni2 pairs at 4.99 Å, none of the Ni1–Ni2 pairs at 6.00 Å and all at 6.02 Å", "energy_meV_per_magnetic_atom": -3.1}, {"order": "Mn opposed to Ni (spins opposed in all of the Mn–Ni1 pairs at 2.89 Å, all of the Mn–Ni2 pairs at 4.99 Å, none of the Ni1–Ni2 pairs at 6.00 Å and none at 6.02 Å)", "energy_meV_per_magnetic_atom": -2.5}, {"order": "parallel spins", "energy_meV_per_magnetic_atom": 0}]}, "ground_state": {"method": "r²SCAN+U", "program": "dft", "energy_above_hull_meV_per_atom": 36}, "notes_on_the_results": {"notes": ["By their coarse meshes of k-points, the list's energies can be several meV off.", "Spins are parallel out to 2.89 Å, and opposed in all of the Mn–Ni2 pairs at 4.99 Å and in all of the Ni1–Ni2 pairs at 6.00 Å.", "This is the lowest state found from 16 collinear starts. The list's distances and energies, per Ni or Mn atom, are from rougher runs with fewer k-points, on the structure relaxed from parallel spins. With the full k-points, and relaxed only where that promised a gain, this state lies 3.7 meV per Ni or Mn atom below parallel spins. Relaxing this order promised next to no gain, so its structure is the one to which the parallel start relaxed. The list leaves out further states, from −2.5 up."]}}